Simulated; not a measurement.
{"formula": "Ca2NF", "space_group": "I4_1/amd", "property": "electric field gradients and quadrupole couplings", "method": {"name": "r²SCAN", "program": "dft", "known_error": "In our tests on 74 crystals, 83 quadrupole couplings of various elements lay typically 10% from the measured ones, and within 25% four times in five, though small ones can be far off."}, "notes": ["The gradients are for atoms at rest. Vzz is the tensor's principal value of largest size. A coupling is the size of eQVzz/h, for the isotope's tabulated quadrupole moment Q (Stone, IAEA, INDC(NDS)-0833, 2021).", "The remaining notes are on the crystal's structure and ground state.", "The gap in r²SCAN is typically 20 to 30% too narrow, by our tests."], "values": {"sites": {"Ca": {"Vzz_1e21_V_per_m2": -6.72, "asymmetry": 0.63, "isotope": "43Ca", "quadrupole_coupling_size_MHz": 6.63, "highest_NQR_line_MHz": 1.36}, "N": {"Vzz_1e21_V_per_m2": -0.89, "asymmetry": 0.0, "Vzz_axis": "along c (towards a neighbouring Ca)", "isotope": "14N", "quadrupole_coupling_size_MHz": 0.438, "highest_NQR_line_MHz": 0.328}, "F": {"Vzz_1e21_V_per_m2": 0.44, "asymmetry": 0.0}}}, "structure": {"origin_choice": 2, "cell": {"a": 4.878, "c": 10.276}, "sites": [["Ca", "8e", 0, 0.25, 0.1043], ["N", "4a", 0, 0.75, 0.125], ["F", "4b", 0, 0.25, 0.375]], "relaxed_in": "r²SCAN", "starting_structure": "a calculated one from the Alexandria database"}, "ground_state": {"method": "r²SCAN", "program": "dft", "energy_above_hull_meV_per_atom": 0, "magnetic_order": "none"}, "notes_on_the_results": {"notes": ["By Löwdin's projections, N's p orbital along the axis of Vzz holds 1.47 electrons, and the two across it 1.45 each on average. These counts move charge from anions to cations, so they compare only between sites with like neighbours, and to about 0.03 electron. In our tests an imbalance of under 0.2 electron followed the gradient poorly."]}, "run_times": {"this_property": ["r²SCAN single point with electric field gradients (8 atoms, 400 k-points): 7 s on 4 vCPUs (AMD EPYC).", "r²SCAN single point (8 atoms, 400 k-points): 10 s on 4 vCPUs (AMD EPYC).", "Together these used 68 vCPU-seconds."]}}